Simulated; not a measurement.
{"formula": "RbNbOBr4", "space_group": "C2", "property": "lattice thermal conductivity", "of": {"temperature_K": 300}, "method": {"name": "the phonons' Boltzmann equation with three-phonon, four-phonon and isotope scattering, and wave-like tunnelling between branches, on forces from r²SCAN+rVV10", "program": "The DFT code, phono3py 4.13 and FourPhonon 1.3, with our own scripts for the force constants", "known_error": "In our test of r²SCAN+rVV10 near 300 K on 14 crystals of layers or chains, and none of molecules, it was typically a factor of 1.4 from the measured value, and mostly too high."}, "notes": ["The crystal is taken as perfectly ordered, and any mixing of its elements on one kind of site, as in a solid solution, would usually lower the conductivity, and greatly if their masses differ widely.", "The conductivity is a mean over directions, for the perfect lattice as it is at 0 K, whether or not that survives to this temperature.", "The force constants were fitted to the forces in 206 randomly displaced supercells, with Born charges found by perturbation theory with r²SCAN.", "Across weak bonds the value is the least sure: in three layered crystals, other random supercells moved it by 11 to 24%, and the ratio of the best direction to the worst by up to 37%.", "The strongest bonds set the cubic forces' share, which says little of a loosely held atom.", "The carriers' medians are weighted by the heat that each mode carries, and that of the free path needn't be the product of the other two. These medians follow whichever modes still carry the heat, so more scattering can raise them.", "The carriers' speed along a direction is only its part that way, and the figures that name no direction are of the mean.", "Branches are counted from the lowest at each wavevector.", "The phonons' mesh has 1,710 wavevectors, and a listed mode's share of the heat is that of all its equivalent wavevectors together. The modes nearest Γ also stand for the longer waves that the mesh misses, so their shares, and those of the lowest frequencies, depend on the mesh. The four-phonon rates are sampled at random, so the lifetime and share of a mode that is scattered mostly that way can be far off.", "Tunnelling between branches is in the conductivity, and is left out of the shares of the heat and of the medians.", "An element's sites are numbered in the order in which the structure lists them.", "Wavevectors q are in the reciprocal axes of the conventional cell.", "The remaining notes are on the crystal's structure and ground state.", "The gap of a halide in r²SCAN+rVV10 is typically 25 to 35% too narrow, by our tests."], "structure": {"cell": {"a": 13.089, "b": 4.034, "c": 7.834, "beta": 108.17}, "sites": [["Rb", "2a", 0, 0, 0], ["Nb", "2b", 0, 0.568, 0.5], ["O", "2b", 0, 0.0032, 0.5], ["Br", "4c", 0.142, 0.4947, 0.343], ["Br", "4c", 0.148, 0.4964, 0.8026]], "relaxed_in": "r²SCAN+rVV10", "starting_structure": "a calculated one, made by putting other elements into a structure from the Materials Project or the Crystallography Open Database and relaxing it with the learned potential PET-OMat"}, "values": {"conductivity_W_per_m_K": 1.2, "conductivity_by_axis_W_per_m_K": {"a": 0.5, "b": 2.2, "c": 0.9}, "principal_conductivities_W_per_m_K": [0.44, 0.9, 2.2], "isotopically_pure_conductivity_W_per_m_K": 1.2, "conductivity_in_100_nm_grains_W_per_m_K": 1.0, "conductivity_by_axis_within_one_100_nm_grain_W_per_m_K": {"a": 0.41, "b": 1.9, "c": 0.79}, "frequency_below_which_heat_is_carried_in_100_nm_grains_cm-1": {"50%": 62, "90%": 802}, "percent_of_heat_by_the_lowest_three_branches_in_100_nm_grains": 44, "lattice_thermal_diffusivity_mm2_per_s": 0.85, "isochoric_heat_capacity_MJ_per_m3_K": 1.37, "heat_carriers": {"median_free_path_nm": 5.9, "median_speed_km_per_s": 1.8, "median_lifetime_ps": 2.7, "percent_of_heat_capacity_that_carries_half_the_heat": 3.0}, "heat_carriers_along_the_best_direction": {"median_speed_km_per_s": 2.0, "median_lifetime_ps": 2.2, "percent_of_heat_capacity_that_carries_half_the_heat": 1.6}, "heat_carriers_along_the_worst_direction": {"median_speed_km_per_s": 1.0, "median_lifetime_ps": 8.3, "percent_of_heat_capacity_that_carries_half_the_heat": 0.47}, "frequency_below_which_heat_is_carried_cm-1": {"50%": 53, "90%": 799}, "percent_of_heat_by_frequency_cm-1": {"0 to 100": 65, "100 to 200": 6, "200 to 300": 10, "300 to 400": 1, "400 to 500": 0, "500 to 600": 0, "600 to 700": 0, "700 to 800": 8, "800 to 900": 9}, "percent_of_heat_by_branch": {"1": 12, "2": 16, "3": 21, "4": 5, "5": 5, "6": 2, "7 to 21": 40}, "modes_that_carry_the_most_heat": [{"branch": 3, "at": "q = (0, 1/19, 0)", "equivalent_wavevectors": 2, "frequency_cm-1": 17, "speed_km_per_s": 3.8, "lifetime_ps": 42, "percent_of_heat": 2.3}, {"branch": 3, "at": "q = (1/5, 1/19, 0)", "equivalent_wavevectors": 4, "frequency_cm-1": 19, "speed_km_per_s": 3.0, "lifetime_ps": 24, "percent_of_heat": 1.7}, {"branch": 3, "at": "q = (0, 0, 1/9)", "equivalent_wavevectors": 2, "frequency_cm-1": 14, "speed_km_per_s": 2.8, "lifetime_ps": 42, "percent_of_heat": 1.4}, {"branch": 3, "at": "q = (1/5, 0, 0)", "equivalent_wavevectors": 2, "frequency_cm-1": 11, "speed_km_per_s": 2.0, "lifetime_ps": 60, "percent_of_heat": 1.1}, {"branch": 2, "at": "q = (0, 1/19, 1/9)", "equivalent_wavevectors": 4, "frequency_cm-1": 12, "speed_km_per_s": 1.8, "lifetime_ps": 35, "percent_of_heat": 0.8}, {"branch": 3, "at": "q = (1/5, 2/19, 0)", "equivalent_wavevectors": 4, "frequency_cm-1": 33, "speed_km_per_s": 3.5, "lifetime_ps": 11, "percent_of_heat": 0.8}, {"branch": 1, "at": "q = (1/5, 1/19, 0)", "equivalent_wavevectors": 4, "frequency_cm-1": 10, "speed_km_per_s": 1.6, "lifetime_ps": 38, "percent_of_heat": 0.7}, {"branch": 3, "at": "q = (0, 1/19, 1/9)", "equivalent_wavevectors": 4, "frequency_cm-1": 21, "speed_km_per_s": 3.3, "lifetime_ps": 9.7, "percent_of_heat": 0.7}], "heat_capacity_weighted_anharmonic_linewidth_percent_of_frequency": 3.5, "cubic_forces_at_classical_thermal_displacements_percent_of_harmonic": 20, "four_phonon_percent_of_heat_carrying_phonons_scattering": 19, "tunnelling_percent_of_conductivity": 8}, "ground_state": {"method": "r²SCAN+rVV10", "program": "dft", "energy_above_hull_meV_per_atom": 2, "magnetic_order": "none"}, "notes_on_the_results": {"notes": ["The direction of the lowest principal value lies 2° from the normal to b and c.", "The conductivity would be 28% higher without four-phonon scattering, and 2% lower in the relaxation-time approximation.", "Our own correction for the longest sound waves, which phono3py's mesh samples poorly, gives 6% of the conductivity.", "The grains' walls are taken to scatter every phonon. The conductivity in grains includes 0.09 W/(m K) of tunnelling, which was calculated again with the walls' scattering added to the modes' widths. The values by axis within one grain include tunnelling.", "Tunnelling isn't calculated again for the mean values without four-phonon scattering and with one isotope of each element, but is held at 0.09 W/(m K).", "By the fitted force constants, the lowest optical mode at Γ is 50 cm⁻¹, with 58% of its kinetic energy on Rb, 23% on Br (12% on Br1 and 11% on Br2) and 15% on Nb; and the lowest mode of the waves that double the cell, at q = (1, 0, 1/2), is 20 cm⁻¹, with 55% of its kinetic energy on Br (31% on Br1 and 25% on Br2) and 45% on Rb. Under 40 cm⁻¹ the fit can be off by tens of cm⁻¹, and can hide a weak instability. A mode can be low because its atoms are heavy, so these shares needn't show which atom is held most loosely.", "A separate calculation of its harmonic spectrum, by frozen waves, found no imaginary mode at its own wavevectors."]}, "run_times": {"this_property": ["Drawing of randomly displaced supercells: 1 s on 4 vCPUs (Intel Xeon).", "r²SCAN+rVV10 single point, 200 runs: from 8 s (21 atoms, 2×2×2 k-mesh) to 31 s (35 atoms, 4 k-points) on 4 vCPUs, summing to 62 min.", "r²SCAN+rVV10 single point, 10 runs (35 atoms): from 11 s (6 k-points) to 20 s (2×2×2 k-mesh) on 16 vCPUs (Intel Xeon), summing to 2.7 min.", "r²SCAN DFPT permittivity and Born charges with their ground state (7 atoms, 80 k-points, further k-points of its own for the field's response): 16 s on 16 vCPUs (Intel Xeon).", "phono3py and FourPhonon, phonon Boltzmann transport with three-phonon scattering and randomly sampled four-phonon processes, after a fit of force constants to given forces (7 atoms, 1,710 three-phonon q-points): 6.4 min on 16 vCPUs (AMD EPYC).", "Together these used 6.6 vCPU-hours."]}}